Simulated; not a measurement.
{"formula": "LiInSiO4", "space_group": "Pnma", "property": "relaxed structure and formation energy", "method": {"name": "r²SCAN", "program": "dft", "known_error": "On oxides and halides in our tests, it missed measured formation enthalpies by 0.07 eV per atom and volumes by 1% on average. Its competing phases and elements may have used any of our builds. Put on one zero, their energies agreed within 0.13 meV per atom in nine of ten, but about one magnetic run in fifty ended in another state."}, "notes": ["A learned potential took the relaxation's first steps, and DFT finished it. No distortion of lower symmetry was looked for, except any that an order of spins or orbitals brings, so the crystal may be unstable against one.", "The hull is built from a list of measured and predicted phases of these elements, in the same method. Most of those were relaxed by a learned potential and then loosely by DFT, which in a few left the potential's cell as it was.", "A label such as O1 counts that element's sites, in the structure's order.", "The formation energy is relative to bcc Li, tetragonal In, diamond Si and O₂ molecules.", "Our list of phases has no other structure of this formula, so none was compared.", "The gap in r²SCAN is typically 20 to 30% too narrow, by our tests."], "values": {"formation_energy_eV_per_atom": -2.498, "energy_above_hull_meV_per_atom": 0, "cohesive_energy_eV_per_atom": 5.36, "band_gap_eV": 4.0, "gap_is_direct": true, "least_direct_gap_eV": 4.0, "density_g_per_cm3": 4.6, "volume_Å3_per_atom": 11.03, "magnetic_order": "none", "dimensions_of_bonding": 3, "is_polar": false, "nearest_neighbours_Å": {"Si–O": 1.61, "In–O": 2.11, "Li–O": 2.15}, "neighbours": {"Li": "6 O (2 at 2.15, 2 at 2.17 and 2 at 2.18 Å) [LiO₆ octahedron, angles 74 to 106°]", "In": "6 O at 2.11 to 2.24 Å [InO₆ octahedron, angles 69 to 112°]", "Si": "4 O (1 at 1.61, 1 at 1.62 and 2 at 1.66 Å) [SiO₄ tetrahedron, angles 99 to 116°]", "O1": "1 Si at 1.62 Å, 1 In at 2.11 Å and 2 Li at 2.15 Å", "O2": "1 Si at 1.61 Å, 1 In at 2.16 Å and 2 Li at 2.18 Å", "O3": "1 Si at 1.66 Å, 2 In at 2.13 and 2.24 Å and 1 Li at 2.17 Å"}, "shortest_distances_of_other_pairs_Å": {"Li–Si": 2.71, "In–Si": 2.92, "Li–Li": 3.04, "Li–In": 3.27, "Si–Si": 3.63, "In–In": 3.92}, "lowest_mixture_of_other_formulas": [{"formula": "Li2SiO3", "space_group": "Cmc2_1", "share_of_atoms": 0.429, "formation_energy_eV_per_atom": -2.734, "structure_is_from": "the Materials Project"}, {"formula": "In2Si2O7", "space_group": "C2/m", "share_of_atoms": 0.393, "formation_energy_eV_per_atom": -2.511, "structure_is_from": "the Materials Project"}, {"formula": "In2O3", "space_group": "Ia-3", "share_of_atoms": 0.179, "formation_energy_eV_per_atom": -1.851, "structure_is_from": "the Materials Project"}], "energy_above_that_mixture_meV_per_atom": -10}, "measured": ["Measured at an unlisted temperature: a = 10.504 Å, b = 6.063 Å and c = 4.845 Å (Redhammer and Roth, Acta Crystallographica C, 2003; COD 2013357). The relaxed volume is 0.1% larger. In the measured cell, the relaxed fractional coordinates put every atom within 0.02 Å of its measured place.", "Measured: volume 11.02 Å³/atom (293 K, diffraction)."], "structure": {"cell": {"a": 10.493, "b": 6.073, "c": 4.846}, "sites": [["Li", "4a", 0, 0, 0], ["In", "4c", 0.2246, 0.25, 0.4768], ["Si", "4c", 0.4119, 0.25, 0.922], ["O", "4c", 0.0543, 0.25, 0.7079], ["O", "4c", 0.4031, 0.25, 0.2531], ["O", "8d", 0.1626, 0.5414, 0.2703]], "relaxed_in": "r²SCAN", "before_relaxation": {"source": "a measured one from the Crystallography Open Database", "space_group": "Pnma", "cell": {"a": 10.504, "b": 6.063, "c": 4.845}, "sites": [["Li", "4a", 0, 0, 0], ["In", "4c", 0.2243, 0.25, 0.4783], ["Si", "4c", 0.4108, 0.25, 0.9241], ["O", "4c", 0.0537, 0.25, 0.7052], ["O", "4c", 0.4017, 0.25, 0.2535], ["O", "8d", 0.164, 0.5422, 0.2717]]}}, "notes_on_the_results": {"notes": ["Through its 6 O, Li shares edges with 2 Li, 2 In and 2 Si, and corners with 4 In and 2 Si. Through its 6 O, In shares edges with 2 Li and 1 Si, and corners with 4 Li, 4 In (In–O–In 127°) and 4 Si. Through its 4 O, Si shares edges with 2 Li and 1 In, and corners with 2 Li and 4 In.", "The relaxed crystal is itself among the listed phases, one from the Materials Project, and the Materials Project or the COD lists a sample in its space group.", "No moments survive from a start with parallel spins.", "The band gap is direct, at Γ. The valence bands are as high at the zone-boundary point k = (0.5, 0, 0), to within 0.01 eV. Here k is in the reciprocal axes of the conventional cell."]}, "run_times": {"relaxation_and_ground_state": ["The learned potential PET-MAD, first guess at the structure, which DFT may not use (28 atoms): 11 s on 4 vCPUs (AMD EPYC).", "r²SCAN single point, 2 runs (28 atoms): 13 s (120 k-points) and 29 s (36 k-points, spin-polarised) on 4 vCPUs.", "r²SCAN relaxation (28 atoms, 36 k-points, 5 steps): 12 s on 4 vCPUs (AMD EPYC 9R45).", "r²SCAN single point with band energies, 2 runs (28 atoms, 36 k-points): 21 s (bands at 16 k-points) and 30 s (bands at 73 k-points) on 4 vCPUs (Intel Xeon).", "Together these used 7.7 vCPU-minutes."]}}